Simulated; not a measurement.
{"molecule": "FeH(CO)4", "what": "How tetracarbonylhydridoiron ionises, takes up an electron and breaks into ions, in the gas", "formula": "C4HFeO4", "ligands": {"CO": "carbonyl"}, "about": "Each species is calculated as one molecule in vacuum, in its lowest form found. Molecules are chosen to fill series, and some have never been made.", "series": ["The ions of MH(CO)4, in the gas", "The ions of Fe(CO)4X, in the gas", "The ions of FeHₙ(CO)4, in the gas", "The ions of FeH(CO)ₙ, in the gas", "Ions by the loss of H from MH(CO)4, in the gas", "Ions by the loss of X from Fe(CO)4X, in the gas", "Ions by the loss of H from FeH(CO)ₙ, in the gas", "Ions by the loss of CO from MH(CO)4, in the gas", "Ions by the loss of CO from Fe(CO)4X, in the gas", "Ions by the loss of CO from FeHₙ(CO)4, in the gas", "Ions by the loss of CO from FeH(CO)ₙ, in the gas"], "method": {"program": "PySCF 2.15.1, with density fitting. Our own code converges most of its orbitals, by direct minimisation, moves the atoms, and does some of its sums in a faster order.", "structures": "Relaxed in ωB97X-D3(BJ) and def2-TZVP (def2-SVP on C and H past 12 atoms), with core potentials beyond Kr, and with diffuse s and p functions for an anion. Differences of its forces gave the harmonic vibrations. Hirshfeld's charges and spins rest on spherical, spin-restricted Hartree–Fock atoms in their ground configurations, with fractional fillings.", "search": "A neutral's shapes, conformers and spins were searched with the learned potential OrbMol-v2, and then with DFT. Each ion was relaxed in its likely spins, first in def2-SVP, from the neutral's structure, from forms that the potential proposed and, with up to 8 atoms, from stretched and bent ones. It's the lowest form that any start reached, even if its bonds changed. Other isomers weren't searched for, and may lie lower.", "energies": "Differences of single points on those structures, with all electrons and scalar relativity (X2C), in x2c-TZVPPall with diffuse s, p and d functions (on H, x2c-TZVPall with a diffuse s). Each electronic state is the lowest found in ωB97X-D3(BJ), and the other methods start from it. Open shells are unrestricted, and so is a singlet where that was found to lower it. The main method is ωB97M-V, whose VV10 term is added after convergence, and B2GP-PLYP is a double hybrid. Each species has the spin that is lowest in ωB97M-V, unless all three other functionals put another lower. PBE0, and r²SCAN more so, tend to spread a hole or an extra electron too widely, which makes such ions too stable. An anion counts only if it holds its electron, in ωB97M-V and at its own structure, since the energy of one that doesn't depends on the basis.", "shared_terms": "Every method's value includes the same spin–orbit shift, from two-component X2C with Boettger's screening, in a split-valence basis, with 30% exact and 70% non-collinear Slater exchange, whose spin part is scaled where a transition metal's spin would otherwise change. In tests that scaling itself lowered a state by up to 0.14 eV (2% of an ionisation energy), and which states had it isn't recorded. The shift can also miss much of a degenerate level's lowering, which matters most in small radicals of heavy metals. Adiabatic values and thresholds are for 0 K, with the same unscaled zero-point energies. Vertical ones have none. An affinity is positive where the anion lies below the neutral.", "neutrals_whose_search_was_refined_in_PBE0-D3(BJ)_in_dft": ["Fe(CO)4", "CO"]}, "checks_against_measurements": ["On 24 measured vertical ionisation energies of transition metals' compounds (d⁰ and d¹⁰ halides and oxides, metallocenes and two carbonyls), ωB97M-V is off by a mean of 0.22 eV (2.3%), which passes the limit of 5% that was set beforehand, as do its trends. It had no case like this one, so this counts as unchecked.", "On 23 measured adiabatic ionisation energies of transition metals' compounds (small oxides, carbonyls, Cp compounds and three monofluorides), ωB97M-V is off by a mean of 0.22 eV (2.9%), which passes the limit of 5% that was set beforehand, as do its trends. It had no case like this one, so this counts as unchecked.", "On 36 measured adiabatic electron affinities of transition metals' compounds (mostly oxides and carbonyls, with only two halides), ωB97M-V is off by a mean of 0.20 eV (9.8%), which passes the limit of 12% that was set beforehand, as do its trends. It had no case like this one, so this counts as unchecked.", "On 14 measured vertical detachment energies (two thirds of them of metal halides' closed-shell anions), ωB97M-V is off by a mean of 0.13 eV (2.7%), but that is too few to judge. It gave no value for 1 more. Its mean signed error is -2.0%, and its largest is 0.22 eV. Its differences between related molecules are 17% off, and 5 of the 5 that are clearly not zero have the right sign. The other methods' mean errors are PBE0-D3(BJ) 11.1% on 14, r²SCAN-D4 15.0% on 14, B2GP-PLYP-D3(BJ) 5.4% on 14, CCSD(T) 1.2% on 14.", "On 16 measured thresholds of dissociative ionisation (of halomethanes, three hydrides and three carbonyls), ωB97M-V is off by a mean of 0.25 eV (2.1%), which passes the limit of 3% that was set beforehand, as do its trends. It had no case like this one, so this counts as unchecked.", "Vertical affinities and the other thresholds have no check of their own."], "check_of_the_search": "120 of these molecules, of up to 25 atoms, were drawn at random and calculated again from other starts, with twice the search. Of 63 main-group ones, 59 kept their ionisation energies and adiabatic affinity within 0.05 eV (about 0.5% of an ionisation energy), and in 1 a value changed by over 0.2 eV or only one search found the ion. Of 57 with a transition metal, 54 kept their ionisation energies and adiabatic affinity within 0.05 eV (about 0.5% of an ionisation energy), and in none a value changed by over 0.2 eV or only one search found the ion.", "check_in_a_second_code": "Psi4 1.11 repeated ωB97M-V's single points for 56 small molecules drawn at random, from its own first guess and with no search for the electronic state. Of 99 adiabatic ionisation energies and affinities, 88 agree within 0.02 eV (about 0.2% of an ionisation energy, or 1% of an affinity), and 9 differ by over 0.1 eV. In 8 of those Psi4's total energies are the higher, as they would be if it stopped in a higher state. The median difference is 0.3 meV. ", "doubts": ["Some of these results are doubtful; see the notes after them."], "ionisation": {"vertical_ionisation_energy": {"eV": {"ωB97M-V": 8.06, "PBE0-D3(BJ)": 8.39, "r²SCAN-D4": 8.61, "B2GP-PLYP-D3(BJ)": 9.16}, "agreement": "They agree on its sign, and span 1.10 eV (14% of ωB97M-V's).", "of_which_eV": {"spin–orbit": 0.0}}, "adiabatic_ionisation_energy": {"eV": {"ωB97M-V": 7.69, "PBE0-D3(BJ)": 8.1, "r²SCAN-D4": 8.42, "B2GP-PLYP-D3(BJ)": 9.0}, "agreement": "They agree on its sign, and span 1.31 eV (17% of ωB97M-V's).", "of_which_eV": {"zero-point": 0.03, "spin–orbit": 0.0}}, "the_ion's_relaxation_from_the_neutral's_structure_in_ωB97M-V_eV": -0.4, "the_orbital_that_is_emptied_in_ωB97M-V": {"percent_on": {"Fe 3d": 58, "C 2p": 18, "O 2p": 9, "C 2s": 8, "beyond the free atoms' filled and partly filled shells": 5}, "rms_radius_Å": 1.4, "without_that_electron_it_is_a": "singlet"}}, "attachment": {"vertical_electron_affinity": {"eV": {"ωB97M-V": 1.55, "PBE0-D3(BJ)": 1.71, "r²SCAN-D4": 2.01, "B2GP-PLYP-D3(BJ)": 3.2}, "agreement": "They agree on its sign, and span 1.65 eV (106% of ωB97M-V's).", "of_which_eV": {"spin–orbit": 0.0}}, "adiabatic_electron_affinity": {"eV": {"ωB97M-V": 2.22, "PBE0-D3(BJ)": 2.47, "r²SCAN-D4": 2.81, "B2GP-PLYP-D3(BJ)": 4.06}, "agreement": "They agree on its sign, and span 1.84 eV (83% of ωB97M-V's).", "of_which_eV": {"zero-point": -0.01, "spin–orbit": 0.0}}, "anion's_vertical_detachment_energy": {"eV": {"ωB97M-V": 2.96, "PBE0-D3(BJ)": 3.14, "r²SCAN-D4": 3.38, "B2GP-PLYP-D3(BJ)": 4.53}, "agreement": "They agree on its sign, and span 1.57 eV (53% of ωB97M-V's).", "of_which_eV": {"spin–orbit": 0.0}}, "the_ion's_relaxation_from_the_neutral's_structure_in_ωB97M-V_eV": -0.67, "the_extra_electron's_orbital_in_the_relaxed_anion_in_ωB97M-V": {"percent_on": {"Fe 3d": 54, "C 2p": 22, "O 2p": 16, "C 2s": 4}, "rms_radius_Å": 1.6, "without_that_electron_it_is_a": "doublet"}}, "breaking": {"a_threshold_is": "The least energy that an electron has to bring, for two parts at rest in their lowest forms. An ion can appear later than that, since no barrier or rate of breaking is calculated, and attachment happens only at the molecule's resonances, which aren't calculated either. A negative threshold means that the step gives out energy. To break a bond into neutrals or an ion pair, an electron usually has to excite the molecule first, which can take several eV more than the energy given. Only the breaks that are listed were calculated, and another, such as one within a ligand or the loss of H2 or HX, may need less.", "breaks": [{"parts": [{"species": "Fe(CO)4", "name": "tetracarbonyliron", "spins": {"Fe(CO)4": "triplet", "Fe(CO)4⁺": "doublet", "Fe(CO)4⁻": "doublet"}, "in_ωB97M-V_eV": {"adiabatic ionisation energy": 6.96, "adiabatic electron affinity": 1.92}}, {"species": "H", "name": "hydrogen atom", "spins": {"H": "doublet", "H⁺": "singlet", "H⁻": "singlet"}, "in_ωB97M-V_eV": {"adiabatic ionisation energy": 13.45, "adiabatic electron affinity": 0.76}}], "thresholds": [{"bond dissociation energy at 0 K": "FeH(CO)4 → Fe(CO)4 + H", "eV": {"ωB97M-V": 2.58, "PBE0-D3(BJ)": 2.46, "r²SCAN-D4": 2.59, "B2GP-PLYP-D3(BJ)": 3.09}, "agreement": "They agree on its sign, and span 0.63 eV (24% of ωB97M-V's).", "of_which_eV": {"zero-point": -0.24, "spin–orbit": 0.0}}, {"dissociative ionisation": "e⁻ + FeH(CO)4 → Fe(CO)4⁺ + H + 2 e⁻", "eV": {"ωB97M-V": 9.53, "PBE0-D3(BJ)": 9.75, "r²SCAN-D4": 10.33, "B2GP-PLYP-D3(BJ)": 10.64}, "agreement": "They agree on its sign, and span 1.11 eV (12% of ωB97M-V's).", "of_which_eV": {"zero-point": -0.21, "spin–orbit": 0.0}, "dissociation_energy_of_FeH(CO)4⁺_into_these_in_ωB97M-V_eV": 1.85}, {"dissociative ionisation": "e⁻ + FeH(CO)4 → Fe(CO)4 + H⁺ + 2 e⁻", "eV": {"ωB97M-V": 16.03, "PBE0-D3(BJ)": 16.1, "r²SCAN-D4": 16.2, "B2GP-PLYP-D3(BJ)": 16.66}, "agreement": "They agree on its sign, and span 0.63 eV (4% of ωB97M-V's).", "of_which_eV": {"zero-point": -0.24, "spin–orbit": 0.0}, "dissociation_energy_of_FeH(CO)4⁺_into_these_in_ωB97M-V_eV": 8.34}, {"dissociative attachment": "e⁻ + FeH(CO)4 → Fe(CO)4⁻ + H", "eV": {"ωB97M-V": 0.65, "PBE0-D3(BJ)": 0.28, "r²SCAN-D4": 0.01, "B2GP-PLYP-D3(BJ)": 1.01}, "agreement": "They leave its sign open, as one is within 0.05 eV of zero, and span 1.00 eV (154% of ωB97M-V's).", "of_which_eV": {"zero-point": -0.23, "spin–orbit": 0.0}, "dissociation_energy_of_FeH(CO)4⁻_into_these_in_ωB97M-V_eV": 2.87}, {"dissociative attachment": "e⁻ + FeH(CO)4 → Fe(CO)4 + H⁻", "eV": {"ωB97M-V": 1.82, "PBE0-D3(BJ)": 1.88, "r²SCAN-D4": 1.91, "B2GP-PLYP-D3(BJ)": 2.58}, "agreement": "They agree on its sign, and span 0.76 eV (42% of ωB97M-V's).", "of_which_eV": {"zero-point": -0.24, "spin–orbit": 0.0}, "dissociation_energy_of_FeH(CO)4⁻_into_these_in_ωB97M-V_eV": 4.04}, {"ion pair": "e⁻ + FeH(CO)4 → Fe(CO)4⁺ + H⁻ + e⁻", "eV": {"ωB97M-V": 8.77, "PBE0-D3(BJ)": 9.17, "r²SCAN-D4": 9.65, "B2GP-PLYP-D3(BJ)": 10.14}, "agreement": "They agree on its sign, and span 1.37 eV (16% of ωB97M-V's).", "of_which_eV": {"zero-point": -0.21, "spin–orbit": 0.0}}]}, {"parts": [{"species": "FeH(CO)3", "name": "tricarbonylhydridoiron", "spins": {"FeH(CO)3": "doublet", "FeH(CO)3⁺": "triplet", "FeH(CO)3⁻": "triplet"}, "in_ωB97M-V_eV": {"adiabatic ionisation energy": 7.45, "adiabatic electron affinity": 1.53}}, {"species": "CO", "name": "carbon monoxide", "spins": {"CO": "singlet", "CO⁺": "doublet"}, "in_ωB97M-V_eV": {"adiabatic ionisation energy": 14.21}, "notes": ["No form of CO⁻ was found that holds its electron and lies less than 1 eV above CO, in ωB97X-D3(BJ) and without zero-point energy."]}], "thresholds": [{"bond dissociation energy at 0 K": "FeH(CO)4 → FeH(CO)3 + CO", "eV": {"ωB97M-V": 1.19, "PBE0-D3(BJ)": 1.39, "r²SCAN-D4": 1.67, "B2GP-PLYP-D3(BJ)": 1.99}, "agreement": "They agree on its sign, and span 0.80 eV (67% of ωB97M-V's).", "of_which_eV": {"zero-point": -0.11, "spin–orbit": 0.0}}, {"dissociative ionisation": "e⁻ + FeH(CO)4 → FeH(CO)3⁺ + CO + 2 e⁻", "eV": {"ωB97M-V": 8.64, "PBE0-D3(BJ)": 9.15, "r²SCAN-D4": 10.01, "B2GP-PLYP-D3(BJ)": 10.36}, "agreement": "They agree on its sign, and span 1.72 eV (20% of ωB97M-V's).", "of_which_eV": {"zero-point": -0.14, "spin–orbit": 0.0}, "dissociation_energy_of_FeH(CO)4⁺_into_these_in_ωB97M-V_eV": 0.95}, {"dissociative ionisation": "e⁻ + FeH(CO)4 → FeH(CO)3 + CO⁺ + 2 e⁻", "eV": {"ωB97M-V": 15.4, "PBE0-D3(BJ)": 15.36, "r²SCAN-D4": 15.5, "B2GP-PLYP-D3(BJ)": 16.02}, "agreement": "They agree on its sign, and span 0.66 eV (4% of ωB97M-V's).", "of_which_eV": {"zero-point": -0.1, "spin–orbit": 0.0}, "dissociation_energy_of_FeH(CO)4⁺_into_these_in_ωB97M-V_eV": 7.72}, {"dissociative attachment": "e⁻ + FeH(CO)4 → FeH(CO)3⁻ + CO", "eV": {"ωB97M-V": -0.35, "PBE0-D3(BJ)": -0.32, "r²SCAN-D4": -0.27, "B2GP-PLYP-D3(BJ)": 1.24}, "agreement": "They disagree on its sign, and span 1.59 eV (454% of ωB97M-V's).", "of_which_eV": {"zero-point": -0.21, "spin–orbit": 0.0}, "dissociation_energy_of_FeH(CO)4⁻_into_these_in_ωB97M-V_eV": 1.88}, {"ion pair": "e⁻ + FeH(CO)4 → FeH(CO)3⁻ + CO⁺ + e⁻", "eV": {"ωB97M-V": 13.87, "PBE0-D3(BJ)": 13.66, "r²SCAN-D4": 13.57, "B2GP-PLYP-D3(BJ)": 15.27}, "agreement": "They agree on its sign, and span 1.70 eV (12% of ωB97M-V's).", "of_which_eV": {"zero-point": -0.2, "spin–orbit": 0.0}}]}], "notes": ["In ωB97M-V the lowest dissociative ionisation here is e⁻ + FeH(CO)4 → FeH(CO)3⁺ + CO + 2 e⁻, at 8.64 eV. It's the lowest in the other methods too.", "In ωB97M-V the lowest dissociative attachment here is e⁻ + FeH(CO)4 → FeH(CO)3⁻ + CO, at -0.35 eV. Another is lower in B2GP-PLYP-D3(BJ)."]}, "structures": [{"species": "FeH(CO)4", "spin": "doublet", "⟨S²⟩_in_ωB97M-V": 0.76, "spins_relaxed": ["doublet", "quartet"], "starts_relaxed": {"by the learned potential": 21, "by DFT": 3}, "in_ωB97X-D3(BJ)": {"parts": [{"part": "Fe", "count": 1, "Hirshfeld_charge_e": -0.03, "Hirshfeld_spin": 0.83}, {"part": "H", "count": 1, "distances_Å": {"Fe–H": 1.526}, "Hirshfeld_charge_e": -0.04, "Hirshfeld_spin": -0.01}, {"part": "CO", "count": 2, "distances_Å": {"Fe–C": 1.837}, "Hirshfeld_charge_e": 0.01, "Hirshfeld_spin": 0.01}, {"part": "CO", "count": 2, "distances_Å": {"Fe–C": 1.823}, "Hirshfeld_charge_e": 0.02, "Hirshfeld_spin": 0.07}], "angles_degrees": {"C–Fe–C": [98, 99, 152], "C–Fe–H": [79, 90, 172]}, "zero_point_energy_eV": 1.116, "atoms_Å": "Fe 0.000 0.000 0.000; H 1.356 0.441 -0.543; C -0.773 0.383 -1.621; O -1.204 0.634 -2.642; C -1.496 -0.577 0.878; O -2.433 -0.933 1.412; C 0.101 1.692 0.671; O 0.217 2.760 1.034; C 0.742 -1.612 -0.417; O 1.253 -2.577 -0.725"}}, {"species": "FeH(CO)4⁺", "spin": "singlet", "spins_relaxed": ["singlet", "triplet", "quintet"], "electronic_energies_of_other_low_spins_over_this_one_eV": {"triplet": {"ωB97M-V": 0.18, "PBE0-D3(BJ)": 0.15, "r²SCAN-D4": 0.42, "B2GP-PLYP-D3(BJ)": 0.36}}, "starts_relaxed": {"by the learned potential": 54, "by DFT": 6}, "in_ωB97X-D3(BJ)": {"parts": [{"part": "Fe", "count": 1, "Hirshfeld_charge_e": 0.19}, {"part": "H", "count": 1, "distances_Å": {"Fe–H": 1.495}, "Hirshfeld_charge_e": -0.01}, {"part": "CO", "count": 1, "distances_Å": {"Fe–C": 1.818}, "Hirshfeld_charge_e": 0.19}, {"part": "CO", "count": 1, "distances_Å": {"Fe–C": 1.934}, "Hirshfeld_charge_e": 0.2}, {"part": "CO", "count": 2, "distances_Å": {"Fe–C": 1.882}, "Hirshfeld_charge_e": 0.21}], "angles_degrees": {"C–Fe–C": [91, 97, 99, 162], "C–Fe–H": [81, 84, 179]}, "zero_point_energy_eV": 1.15, "atoms_Å": "Fe 0.000 0.000 0.000; H 1.284 0.452 -0.619; C -0.706 0.393 -1.628; O -1.100 0.648 -2.648; C -1.648 -0.592 0.822; O -2.621 -0.929 1.260; C -0.061 1.810 0.509; O -0.036 2.900 0.767; C 0.615 -1.665 -0.623; O 1.037 -2.619 -1.030"}}, {"species": "FeH(CO)4⁻", "spin": "singlet", "spins_relaxed": ["singlet", "triplet"], "starts_relaxed": {"by the learned potential": 24, "by DFT": 4}, "in_ωB97X-D3(BJ)": {"parts": [{"part": "Fe", "count": 1, "Hirshfeld_charge_e": -0.19}, {"part": "H", "count": 1, "distances_Å": {"Fe–H": 1.528}, "Hirshfeld_charge_e": -0.06}, {"part": "CO", "count": 3, "distances_Å": {"Fe–C": 1.76}, "Hirshfeld_charge_e": -0.2}, {"part": "CO", "count": 1, "distances_Å": {"Fe–C": 1.768}, "Hirshfeld_charge_e": -0.15}], "angles_degrees": {"C–Fe–C": [98, 118], "C–Fe–H": [82, 180]}, "zero_point_energy_eV": 1.124, "atoms_Å": "Fe 0.000 0.000 0.000; H 1.246 0.545 -0.697; C -0.738 0.438 -1.536; O -1.184 0.741 -2.561; C -1.441 -0.633 0.806; O -2.383 -1.047 1.331; C 0.381 1.296 1.129; O 0.666 2.160 1.844; C 0.983 -1.458 0.056; O 1.663 -2.396 0.071"}}], "notes_on_the_results": {"doubts": ["ωB97M-V lies 0.51 eV outside the other functionals' range for e⁻ + FeH(CO)4 → FeH(CO)3⁺ + CO + 2 e⁻ (and over 0.3 eV for the vertical ionisation energy, the adiabatic ionisation energy and 1 more threshold), so the main value is unsure. In smaller compounds of transition metals where it did so, CCSD(T) usually lay towards the others.", "The double hybrid lies 1.51 eV outside the other functionals' range for e⁻ + FeH(CO)4 → FeH(CO)3⁻ + CO (and over 0.6 eV for the anion's vertical detachment energy, the vertical electron affinity, the adiabatic electron affinity and 2 more thresholds). Either side may be wrong, as where one determinant describes a species badly.", "The methods disagree on the spin of Fe(CO)4: the singlet is lower in B2GP-PLYP-D3(BJ), by up to 1.11 eV. The relaxed Fe(CO)4 is taken as the triplet in every method.", "In the reference determinant of B2GP-PLYP-D3(BJ), Fe(CO)4 is a mixture of spins (⟨S²⟩ is 2.44, against 2.00 for a pure triplet), which makes B2GP-PLYP-D3(BJ) less sure.", "The methods disagree on the spin of Fe(CO)4⁺: the quartet is lower in ωB97M-V, by up to 0.05 eV. The relaxed Fe(CO)4⁺ is taken as the doublet in every method.", "In the reference determinant of B2GP-PLYP-D3(BJ), Fe(CO)4⁻ is a mixture of spins (⟨S²⟩ is 1.73, against 0.75 for a pure doublet), which makes B2GP-PLYP-D3(BJ) less sure.", "The methods disagree on the spin of FeH(CO)3⁻: the singlet is lower in B2GP-PLYP-D3(BJ), by up to 0.49 eV. The relaxed FeH(CO)3⁻ is taken as the triplet in every method.", "In the reference determinant of B2GP-PLYP-D3(BJ), FeH(CO)3⁻ is a mixture of spins (⟨S²⟩ is 2.99, against 2.00 for a pure triplet), which makes B2GP-PLYP-D3(BJ) less sure."]}, "run_times": ["search over shapes, conformers and spins, with the learned potential OrbMol-v2, 2 runs (8 to 10 atoms): 24 to 30 s each on 4 vCPUs (AMD EPYC).", "ωB97X-D3(BJ) relaxations of a neutral species, with its vibrations, and its single points in four functionals and with spin–orbit coupling, and its ions at that structure, its Hartree–Fock orbitals and its dipole in small fields, in PySCF, 3 runs (8 to 10 atoms): 1,830 to 2,187 s each on 8 vCPUs (AMD EPYC).", "search over the ions' shapes, conformers and spins, with the learned potential OrbMol-v2, 3 runs (8 to 10 atoms): 45 to 68 s each on 4 vCPUs (AMD EPYC).", "ωB97X-D3(BJ) relaxations of a cation, with its vibrations, and its single points in four functionals and with spin–orbit coupling, in PySCF, 3 runs (8 to 10 atoms): 1,771 to 2,299 s each on 8 vCPUs (AMD EPYC).", "ωB97X-D3(BJ) relaxations of an anion, with its vibrations, and its single points in four functionals and with spin–orbit coupling, in PySCF, 3 runs (8 to 10 atoms): 2,452 to 2,676 s each on 8 vCPUs (AMD EPYC).", "ωB97X-D3(BJ) relaxations of a neutral species, with its vibrations, and its single points in four functionals and with spin–orbit coupling, and its ions at that structure, its Hartree–Fock orbitals and its dipole in small fields, in PySCF, 2 runs (1 to 2 atoms): 6 to 21 s each on 4 vCPUs (AMD EPYC).", "ωB97X-D3(BJ) relaxations of a cation, with its vibrations, and its single points in four functionals and with spin–orbit coupling, in PySCF, 2 runs (1 to 2 atoms): 4 to 26 s each on 4 vCPUs (AMD EPYC).", "ωB97X-D3(BJ) relaxations of an anion, with its vibrations, and its single points in four functionals and with spin–orbit coupling, in PySCF (1 atoms): 4 s on 4 vCPUs (AMD EPYC).", "ωB97X-D3(BJ) relaxations of an anion, in PySCF (2 atoms): 14 s on 4 vCPUs (AMD EPYC)."]}